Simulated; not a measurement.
{"formula": "Zr2Ni2Cu2GaAl", "space_group": "P-4m2", "property": "Bader charges", "method": {"name": "r²SCAN, with Bader's analysis of the density", "program": "our DFT code", "known_error": "In our tests on over 100 crystals, our DFT code's and VASP's mean charges of an element differed by 0.01 e in the median, and by about 0.3 e at most, in perchlorates, where our DFT code's match a calculation with all the electrons."}, "notes": ["A Bader charge is not an oxidation state: in a salt it's usually smaller, and in an alloy it also counts how the atoms share the space.", "Our own script averages the atoms' charges, and gives any maximum of the density on a bond between two like atoms of a non-metal or metalloid to those atoms.", "Electrons between the atoms, as in an electride, count as an atom's unless the density has a maximum there."], "values": {"mean_charges_e": {"Zr": 1.5, "Ni": -1.15, "Cu": -0.79, "Ga": -0.18, "Al": 1.06}, "mean_basin_volumes_Å3": {"Zr": 13.2, "Ni": 16.4, "Cu": 15.2, "Ga": 15.4, "Al": 10.1}}, "structure": {"cell": {"a": 4.332, "c": 6.132}, "sites": [["Zr", "1a", 0, 0, 0], ["Zr", "1c", 0.5, 0.5, 0.5], ["Ni", "2g", 0, 0.5, 0.2536], ["Cu", "2g", 0, 0.5, 0.7481], ["Ga", "1b", 0.5, 0.5, 0], ["Al", "1d", 0, 0, 0.5]], "relaxed_in": "r²SCAN", "starting_structure": "a calculated one from the Open Quantum Materials Database"}, "ground_state": {"method": "r²SCAN", "program": "our DFT code", "energy_above_hull_meV_per_atom": 42, "magnetic_order": "none"}, "run_times": {"this_property": ["Our DFT code, r²SCAN single point with Bader charges (8 atoms, 768 k-points): 40 s on 4 vCPUs (AMD EPYC)."]}}